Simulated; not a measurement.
{"formula": "LiRhSn4", "space_group": "I4/mcm", "property": "Bader charges", "method": {"name": "r²SCAN, with Bader's analysis of the density", "program": "our DFT code", "known_error": "In our tests on over 100 crystals, our DFT code's and VASP's mean charges of an element differed by 0.01 e in the median, and by about 0.3 e at most, in perchlorates, where our DFT code's match a calculation with all the electrons."}, "notes": ["A Bader charge is not an oxidation state: in a salt it's usually smaller, and in an alloy it also counts how the atoms share the space.", "Our own script averages the atoms' charges, and gives any maximum of the density on a bond between two like atoms of a non-metal or metalloid to those atoms.", "Electrons between the atoms, as in an electride, count as an atom's unless the density has a maximum there.", "The values leave out spin–orbit coupling."], "values": {"mean_charges_e": {"Li": 0.86, "Rh": -1.02, "Sn": 0.04}, "mean_basin_volumes_Å3": {"Li": 3.5, "Rh": 21.1, "Sn": 25.2}}, "structure": {"cell": {"a": 6.639, "c": 11.406}, "sites": [["Li", "4c", 0, 0, 0], ["Rh", "4a", 0, 0, 0.25], ["Sn", "16l", 0.1594, 0.6594, 0.1362]], "relaxed_in": "r²SCAN", "starting_structure": "a measured one from the Crystallography Open Database"}, "ground_state": {"method": "r²SCAN", "program": "our DFT code", "energy_above_hull_meV_per_atom": 0, "magnetic_order": "none"}, "run_times": {"this_property": ["Our DFT code, r²SCAN single point with Bader charges (12 atoms, 432 k-points): 35 s on 4 vCPUs (AMD EPYC)."]}}